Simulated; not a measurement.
{"formula": "V4Mn2Ga3C3", "space_group": "C2/c", "property": "plasma frequency and Fermi velocity", "method": {"name": "r²SCAN", "program": "The DFT code and BoltzTraP2 26.3.1", "known_error": "In our tests on 28 metals, its plasma frequencies missed the measured ones by 13% in the median and were mostly too high, most of all in the magnets Fe and FeSn, at 1.7 and 2.6 times the measured."}, "notes": ["BoltzTraP2 interpolated the bands from 1587 irreducible k-points. The sums over the Fermi surface are at 300 K, without spin–orbit coupling. The plasma frequency is Drude's, unscreened. All electrons are taken to have one mean free path λ, which isn't calculated. Correlations that make electrons heavier are left out.", "These are the figures of the magnetic order that is given, and can change much with that order.", "The remaining notes are on the crystal's structure and ground state.", "r²SCAN can give a metal moments that are too large, or that the real one lacks, and can choose the wrong order."], "values": {"plasma_frequency_eV": 2.53, "rms_fermi_velocity_1e5_m_per_s": 2.67, "resistivity_times_mean_free_path_1e-16_ohm_m2": 22.3, "lowest_plasma_frequency_eV": 1.64, "highest_plasma_frequency_eV": 2.89, "resistivity_times_mean_free_path_along_best_axis_1e-16_ohm_m2": 17.6, "resistivity_times_mean_free_path_along_worst_axis_1e-16_ohm_m2": 46.5, "spin_polarisation_of_current_percent": -47}, "structure": {"cell": {"a": 8.746, "b": 5.035, "c": 13.134, "beta": 103.03}, "sites": [["V", "8f", 0.1118, 0.0873, 0.085], ["V", "8f", 0.2231, 0.082, 0.4149], ["Mn", "8f", 0.0512, 0.4179, 0.9093], ["Ga", "4e", 0, 0.9227, 0.25], ["Ga", "8f", 0.1686, 0.4158, 0.2505], ["C", "4c", 0.25, 0.25, 0], ["C", "8f", 0.0842, 0.2476, 0.5001]], "relaxed_in": "r²SCAN", "starting_structure": "a calculated one from the Open Quantum Materials Database"}, "ground_state": {"method": "r²SCAN", "program": "dft", "energy_above_hull_meV_per_atom": 46, "magnetic_order": "ferromagnetic"}, "notes_on_the_results": {"notes": ["The plasma frequency is 2.89 eV at 3° from a, 2.86 along b and 1.64 at 3° from the normal to the ab plane, with a root mean square of 2.53.", "The resistivity times λ is 17.6 × 10⁻¹⁶ Ω m² at 4° from a, 17.9 along b and 46.5 at 4° from the normal to the ab plane, with a harmonic mean of 22.3.", "The mean plasma frequency is 1.31 eV for the majority spin and 2.17 eV for the minority spin, which add in squares. In these sums the two spins have 0.13 and 0.27 states per eV and atom, with root-mean-square velocities of 2.40 and 2.79 × 10⁵ m/s. With one relaxation time, the current's spin polarisation is 47%, in favour of the minority spin."]}, "run_times": {"this_property": ["r²SCAN single point with band energies, 12 runs (24 atoms, 300 k-points, spin-polarised): from 78 s (bands at 82 k-points) to 4.5 min (bands at 231 k-points) on 16 vCPUs, summing to 33 min.", "BoltzTraP2, band interpolation and Boltzmann transport, 4 runs (24 atoms): from 5 s (22 bands, 82 irreducible k-points) to 19 s (22 bands, 1,587 irreducible k-points) on 4 vCPUs (AMD EPYC), summing to 35 s.", "Together these used 8.9 vCPU-hours."]}}